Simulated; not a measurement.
{"formula": "Ba6Ca2RuIr3O18", "space_group": "Cm", "property": "magnetic moments under pressure", "method": {"name": "r²SCAN, from cells of slightly less and more volume with the shape and atoms relaxed, at 0 K", "program": "dft", "known_error": "In our tests of r²SCAN on three strongly magnetic metals, the net moment's fall with pressure was within 12% of the measured one in two of them, but three times too small in YFe₂, and in 29 crystals whose d ln m/d ln V was 1 or more, another meta-GGA found no magnetic order in half, and typically differed by a factor of two in the rest."}, "notes": ["The values leave out spin–orbit coupling.", "The remaining notes are on the crystal's structure and ground state.", "Without a U, r²SCAN can turn an insulating oxide or halide with moments into a metal.", "The magnetic orders were compared without spin–orbit coupling, which is strong on Ru and Ir, and can change which is lowest.", "r²SCAN can give a metal moments that are too large, or that the real one lacks, and can choose the wrong order."], "caution": "Some of these results are doubtful; see the notes after them.", "values": {"log_moment_slope_with_log_volume": null, "hydrostatic_bulk_modulus_GPa": 98.0}, "structure": {"cell": {"a": 10.208, "b": 5.911, "c": 14.608, "beta": 90.75}, "sites": [["Ba", "2a", 0, 0, 0], ["Ba", "2a", 0.002, 0, 0.6707], ["Ba", "2a", 0.3294, 0, 0.4926], ["Ba", "2a", 0.3358, 0, 0.1786], ["Ba", "2a", 0.6645, 0, 0.3347], ["Ba", "2a", 0.6706, 0, 0.8349], ["Ca", "2a", 0.6663, 0, 0.5821], ["Ca", "2a", 0.6679, 0, 0.0874], ["Ru", "2a", 0.3316, 0, 0.9274], ["Ir", "2a", 0.0043, 0, 0.2491], ["Ir", "2a", 0.3381, 0, 0.7444], ["Ir", "2a", 0.9947, 0, 0.4205], ["O", "2a", 0.1556, 0, 0.3398], ["O", "2a", 0.1855, 0, 0.8274], ["O", "2a", 0.4813, 0, 0.0022], ["O", "2a", 0.4962, 0, 0.6799], ["O", "2a", 0.8358, 0, 0.4897], ["O", "2a", 0.8557, 0, 0.1672], ["O", "4b", 0.0666, 0.2305, 0.4995], ["O", "4b", 0.0853, 0.2318, 0.1758], ["O", "4b", 0.248, 0.2334, 0.9917], ["O", "4b", 0.2616, 0.2314, 0.669], ["O", "4b", 0.4093, 0.2266, 0.8371], ["O", "4b", 0.4228, 0.2628, 0.3321]], "relaxed_in": "r²SCAN", "starting_structure": "a calculated one from the Materials Project"}, "ground_state": {"method": "r²SCAN", "program": "dft", "energy_above_hull_meV_per_atom": 8, "magnetic_order": "antiferromagnetic"}, "notes_on_the_results": {"notes": ["Those differ slightly, which adds to the error of any difference between the runs, and can by itself fail a check.", "With 2% less and more volume (steps of 0.02 in ln V), and the shape and atoms relaxed, in the same magnetic order, the pressure changes by +1.98 and −1.94 GPa, which is a bulk modulus of 98.0 GPa. Each 1% of volume changes a by 0.35%, b by 0.30% and c by 0.35%, and the angles too.", "The integral of the spin density's size, which is 0.21 μB per atom, changes by −3.66% when squeezed and by +1.42% when stretched. Those make no single slope, as where the spin state changes. The squeezed side alone gives a d ln m/d ln V of 1.83 and the stretched side 0.71, and neither counts as a result.", "Its elastic constants didn't settle whether the structure is mechanically stable, and these results are for it with its symmetry kept.", "The remaining notes are on the crystal's structure and ground state.", "The crystal's relaxation began in space group P3m1 with 30 atoms in the primitive cell, and didn't keep that symmetry.", "Against the structure on which the magnetic orders were first compared, the lowest one's relaxation shifts atoms by up to 0.15 Å.", "Spin–orbit coupling takes the ground state's density of states at the Fermi level from 0.22 to 0.34 per eV per atom."]}, "run_times": {"this_property": ["r²SCAN relaxation in a fixed cell, 7 runs (60 atoms, 135 k-points, spin-polarised): from 46 min (3 steps) to 2.7 h (12 steps) on 16 vCPUs (AMD EPYC), summing to 12 h.", "r²SCAN relaxation in a fixed cell, 2 runs (60 atoms, 135 k-points, spin-polarised, 8 steps): 16 to 18 min each on 16 vCPUs (AMD EPYC).", "Together these used 209 vCPU-hours."]}}